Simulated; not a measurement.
{"formula": "Pd6Au2Zn", "space_group": "C2/m", "property": "electric field gradients and quadrupole couplings", "method": {"name": "r²SCAN", "program": "our DFT code", "known_error": "These runs use's own PAW data, which differ from the ground state's."}, "notes": ["The gradients are for atoms at rest. Vzz is the tensor's principal value of largest size. A coupling is the size of eQVzz/h, for the isotope's tabulated quadrupole moment Q (Stone, IAEA, INDC(NDS)-0833, 2021). A site's number counts its element's sites in the structure's order.", "Spin–orbit coupling is left out, which can move the gradients at and beside Au. In our tests it moved some heavy elements' by next to nothing, and Bi's in Bi₂Se₃ by over half."], "caution": "Some of these results are doubtful; see the notes after them.", "values": {"sites": {"Pd1": {"Vzz_1e21_V_per_m2": -1.71, "asymmetry": 0.74, "isotope": "105Pd", "quadrupole_coupling_size_MHz": 27.3, "highest_NQR_line_MHz": 7.53}, "Pd2": {"Vzz_1e21_V_per_m2": -2.44, "asymmetry": 0.52, "isotope": "105Pd", "quadrupole_coupling_size_MHz": 38.9, "highest_NQR_line_MHz": 11.2}, "Pd3": {"Vzz_1e21_V_per_m2": -2.14, "asymmetry": 0.09, "isotope": "105Pd", "quadrupole_coupling_size_MHz": 34.2, "highest_NQR_line_MHz": 10.2}, "Au": {"Vzz_1e21_V_per_m2": -1.49, "asymmetry": 0.84, "Vzz_axis": "along its bonds to Au and Pd", "isotope": "197Au", "quadrupole_coupling_size_MHz": 19.7, "highest_NQR_line_MHz": 11.0}, "Zn": {"Vzz_1e21_V_per_m2": -0.71, "asymmetry": 0.91, "isotope": "67Zn", "quadrupole_coupling_size_MHz": 2.08, "highest_NQR_line_MHz": 0.559}}}, "structure": {"cell": {"a": 8.888, "b": 3.941, "c": 8.367, "beta": 109.91}, "sites": [["Pd", "4i", 0.0059, 0, 0.6782], ["Pd", "4i", 0.3262, 0, 0.1066], ["Pd", "4i", 0.3446, 0, 0.7899], ["Au", "4i", 0.3323, 0, 0.4422], ["Zn", "2a", 0, 0, 0]], "relaxed_in": "r²SCAN", "starting_structure": "a calculated one from the Alexandria database"}, "ground_state": {"method": "r²SCAN", "program": "our DFT code", "energy_above_hull_meV_per_atom": 5, "magnetic_order": "none"}, "notes_on_the_results": {"notes": ["By Löwdin's projections in our DFT code, Au's d orbitals hold 9.73 electrons, and dxy + dx²−y² − (dxz + dyz)/2 − dz² is 0.00, with z along the axis of Vzz. These counts move charge from anions to cations, so they compare only between sites with like neighbours, and to about 0.03 electron. A positive imbalance makes Vzz more positive, but uneven p orbitals, which aren't counted, often outweigh it.", "The gradient at Pd1, Pd2 and Pd3 is what is left of large parts that cancel. In our repeats of gradients over 0.3 × 10²¹ V/m² that passed our other checks, our DFT code's and VASP's sizes differed by over a quarter at 3 of 36 sites of Pd.", "The gradient at Au is less sure than the known error says. Those of linear gold(I) were 11 to 38% too small, and those of square-planar gold(III) up to 1.9 mm/s off, most of all where the measured one is near zero.", "At Pd1, Pd2, Pd3 and Zn, a coarser mesh of k-points may change the gradient by up to a quarter, or by 0.04 × 10²¹ V/m² where it is small.", "Where the asymmetry is near 1, Vzz's sign and axis say little."]}, "run_times": {"this_property": ["Our DFT code, r²SCAN single point with electric field gradients (9 atoms, 3,267 k-points): 1.8 min on 16 vCPUs (Intel Xeon).", "Our DFT code, r²SCAN single point with electric field gradients on a coarser k-mesh as a check (9 atoms, 1,512 k-points): 18 s on 16 vCPUs (Intel Xeon).", "Our DFT code, r²SCAN single point (9 atoms, 675 k-points): 18 s on 16 vCPUs (Intel Xeon).", "Together these used 39 vCPU-minutes."]}}